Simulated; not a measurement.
{"material": "amorphous Sb₃₁Ge₂₂Se₄₇", "nominal_atomic_percent": {"Ge": 22.0, "Sb": 31.0, "Se": 47.0}, "how_its_cells_were_made": "A learned potential (a NEP) cooled 6 melts of about 100 atoms (starting temperature 1200 K) at 0.7 K/ps, under 0.3 GPa, and another, PET-MAD, annealed them. VASP, in r²SCAN+rVV10 without spin, then relaxed each glass's atoms and volume at 0 K. The melts were cooled under a load, which was chosen to bring six trial glasses near their measured densities. So fast a quench leaves more disorder than a real glass has, and the composition may really crystallise or unmix.", "cell": "Number 4 of 6. One cell's values scatter about the glass's.", "atoms_in_the_cell": {"Ge": 22, "Sb": 32, "Se": 48}, "structure": {"method": "A learned potential's quench, last relaxed in r²SCAN+rVV10 by our DFT code.", "cubic_cell_side_angstrom": 14.471, "positions_angstrom": {"Ge": [[11.64, 2.03, 10.3], [5.08, 3.56, 4.77], [0.48, 3.32, 12.51], [10.61, 5.58, 0.99], [12.3, 13.58, 12.98], [0.93, 10.15, 0.19], [2.07, 10.32, 4.21], [13.99, 12.19, 10.13], [3.45, 9.4, 7.72], [4.99, 0.77, 10.8], [8.61, 10.87, 5.81], [5.14, 11.06, 10.71], [0.82, 7.36, 9.14], [13.44, 1.75, 3.67], [12.77, 9.62, 12.07], [9.64, 12.76, 3.02], [14.22, 1.87, 10.61], [2.3, 1.44, 3.5], [4.18, 2.59, 12.43], [13.48, 7.37, 7.33], [8.39, 5.35, 12.54], [2.42, 3.8, 8.49]], "Sb": [[7.59, 11.59, 11.64], [6.46, 1.74, 8.7], [0.96, 4.67, 5.59], [9.57, 5.05, 8.61], [5.37, 0.15, 6.51], [12.41, 5.83, 13.49], [0.85, 12.75, 0.76], [5.56, 6.74, 10.71], [7.39, 5.69, 2.31], [1.05, 12.33, 6.92], [11.04, 13.37, 5.29], [3.51, 4.69, 10.91], [2.76, 12.54, 2.91], [13.1, 12.79, 2.7], [3.3, 8.99, 0.79], [8.7, 14.31, 9.14], [6.39, 8.83, 13.75], [13.43, 8.97, 1.54], [4.36, 6.89, 4.62], [3.36, 13.09, 10.6], [8.32, 13.47, 6.41], [14.2, 6.23, 1.23], [8.28, 2.76, 13.61], [9.35, 5.34, 4.48], [13.21, 3.32, 7.03], [6.06, 12.85, 13.95], [11.8, 9.31, 8.29], [5.64, 3.24, 0.14], [7.77, 8.39, 6.46], [1.17, 5.9, 12.05], [6.43, 0.11, 3.07], [9.31, 8.01, 8.89]], "Se": [[9.69, 7.85, 4.83], [12.39, 7.88, 10.52], [2.07, 6.21, 0.02], [7.06, 2.42, 4.14], [11.6, 5.68, 3.14], [5.94, 5.23, 6.17], [0.46, 0.24, 4.79], [11.67, 8.91, 14.05], [10.67, 0.67, 12.0], [9.56, 3.48, 1.32], [10.62, 1.36, 8.22], [0.28, 4.88, 9.15], [6.18, 7.91, 3.12], [13.34, 13.22, 7.99], [13.0, 3.25, 13.86], [8.62, 0.03, 1.73], [11.09, 11.83, 1.37], [3.97, 4.75, 3.04], [2.02, 8.25, 2.98], [0.0, 10.44, 5.35], [11.68, 2.44, 4.99], [7.28, 4.66, 10.38], [4.28, 9.23, 12.14], [0.61, 3.47, 3.21], [14.31, 6.96, 5.09], [5.6, 9.81, 8.7], [1.46, 1.55, 8.97], [11.83, 5.53, 7.05], [10.96, 4.35, 10.74], [2.17, 2.01, 13.61], [14.42, 14.19, 11.73], [5.94, 6.24, 13.29], [11.03, 10.76, 5.58], [4.08, 10.14, 5.53], [0.64, 9.94, 12.3], [12.66, 0.73, 1.71], [4.58, 11.03, 1.91], [3.37, 2.16, 5.72], [3.58, 12.79, 13.28], [7.9, 11.19, 3.52], [4.05, 12.99, 7.83], [11.7, 11.64, 11.23], [4.89, 0.88, 1.14], [6.89, 0.04, 12.07], [8.93, 7.29, 0.96], [3.0, 7.08, 7.83], [8.07, 8.95, 11.87], [1.62, 10.51, 8.8]]}}, "density": {"method": "The volume that VASP's r²SCAN+rVV10 gave after the learned potential's quench.", "known_error": "It was about 4% under the measured density in 32 chalcogenide glasses and films.", "g_per_cm3": 5.09}, "thermal_conductivity": {"method": "Calculated by the harmonic theory of Allen and Feldman, in r²SCAN+rVV10 without spin, by our plane-wave PAW DFT code. That relaxed the cell's atoms again at its volume, to 0.003 eV/Å, and found its force constants by perturbation theory, at 300 eV and Γ. They were interpolated to 4×4×4 wavevectors, with the long-ranged forces of the Born charges. A mode's diffusivity sums its couplings to the others by the heat flux, and we gave that sum's delta function a Gaussian's standard deviation of 0.36 meV, which is four spacings of the lower half of the modes. The modes have Bose–Einstein statistics, and the structure is frozen at every temperature. Anharmonicity, the long free paths of sound waves, any electrons' heat and a film's interfaces are left out.", "known_error": "It usually reads low, and it failed its check on changes. For about 35 chalcogenide glasses and films at room temperature, it gave a median of about 0.75 of the measured value, and 0.6 to 1.15 for eight in ten. Most bulk selenides read about 0.7, as did Ge₂Sb₂Te₅, the best-measured film, while one laboratory's films and two Te-rich glasses mostly read high. It followed the changes among bulk Ge–Ga–Se glasses, but among like tellurides it did worse than assuming none. Other temperatures are unchecked, and many such glasses soften or crystallise below 600 K.", "at_300_k_w_per_m_k": 0.153, "along_x_y_and_z_at_300_k_w_per_m_k": [0.138, 0.167, 0.153], "by_temperature_w_per_m_k": {"100 K": 0.14, "150 K": 0.148, "200 K": 0.151, "250 K": 0.152, "300 K": 0.153, "400 K": 0.154, "500 K": 0.154, "600 K": 0.154}}, "dielectric_response": {"method": "Perturbation theory in r²SCAN+rVV10 by our DFT code, on one shifted k-point, with the ions' part from the harmonic modes at Γ. One soft mode can dominate that part in a cell.", "known_error": "These weren't checked against measurements, and defect levels in a quenched cell's gap can inflate them. In 99 chalcogenide cells the electronic constant was a median 6% above that of a method in VASP, and the static one 9%. In this cell, the program warned that the k-points may be too few for this response.", "electronic_dielectric_constant": 11.8, "static_dielectric_constant": 20.2, "mean_born_charges_e": {"Ge": 1.93, "Sb": 1.7, "Se": -2.02}}, "run_times": ["r²SCAN+rVV10 relaxation, perturbation theory with a field and Allen–Feldman sums in our DFT code (102 atoms): 1,241 s on 16 vCPUs (AMD EPYC)."]}